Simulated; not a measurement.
{"formula": "Sc6CoAl3", "space_group": "P2_1/m", "property": "electric field gradients and quadrupole couplings", "method": {"name": "r²SCAN", "program": "dft", "known_error": "In our tests on 74 crystals, none a known magnet or with a U, 83 quadrupole couplings lay typically 10% from the measured ones, but small ones can be far off, and in four salts with nearly degenerate d orbitals Fe's Mössbauer splittings were mostly 1.6 to 3 times too large."}, "notes": ["The gradients are for atoms at rest. Vzz is the tensor's principal value of largest size. A coupling is the size of eQVzz/h, for the isotope's tabulated quadrupole moment Q (Stone, IAEA, INDC(NDS)-0833, 2021). A site's number counts its element's sites in the structure's order.", "The gradients are those of the magnetic state, whose order, uneven filling of the orbitals or slight distortion can give a site a gradient or an asymmetry that the structure's symmetry forbids. Where it makes a site's atoms differ, the largest is given. An NQR line leaves out the hyperfine field of that order, which would split it.", "The remaining notes are on the crystal's structure and ground state.", "r²SCAN puts the magnetic metals Cr, Fe and Co too low in energy beside many of their compounds, so one that has been made can seem unstable, most of all where that element is among its competing phases.", "r²SCAN can give a metal moments that are too large, or that the real one lacks, and can choose the wrong order."], "caution": "Some of these results are doubtful; see the notes after them.", "structure": {"cell": {"a": 8.271, "b": 4.799, "c": 10.578, "beta": 110.03}, "sites": [["Sc", "2e", 0.0363, 0.25, 0.4184], ["Sc", "2e", 0.2697, 0.25, 0.0065], ["Sc", "2e", 0.3643, 0.25, 0.3412], ["Sc", "2e", 0.397, 0.25, 0.6413], ["Sc", "2e", 0.6481, 0.25, 0.1811], ["Sc", "2e", 0.8229, 0.25, 0.8356], ["Co", "2e", 0.5397, 0.25, 0.9077], ["Al", "2e", 0.1018, 0.25, 0.722], ["Al", "2e", 0.7311, 0.25, 0.5295], ["Al", "2e", 0.9732, 0.25, 0.1247]], "relaxed_in": "r²SCAN", "starting_structure": "a calculated one from the Alexandria database"}, "values": {"sites": {"Sc1": {"Vzz_1e21_V_per_m2": -1.01, "asymmetry": 0.38, "isotope": "45Sc", "quadrupole_coupling_size_MHz": 5.37, "highest_NQR_line_MHz": 1.13}, "Sc2": {"Vzz_1e21_V_per_m2": 0.86, "asymmetry": 0.14, "isotope": "45Sc", "quadrupole_coupling_size_MHz": 4.56, "highest_NQR_line_MHz": 0.975}, "Sc3": {"Vzz_1e21_V_per_m2": -1.6, "asymmetry": 0.63, "isotope": "45Sc", "quadrupole_coupling_size_MHz": 8.51, "highest_NQR_line_MHz": 1.75}, "Sc4": {"Vzz_1e21_V_per_m2": -2.75, "asymmetry": 0.04, "isotope": "45Sc", "quadrupole_coupling_size_MHz": 14.6, "highest_NQR_line_MHz": 3.14}, "Sc5": {"Vzz_1e21_V_per_m2": -0.94, "asymmetry": 0.85, "isotope": "45Sc", "quadrupole_coupling_size_MHz": 5.01, "highest_NQR_line_MHz": 0.991}, "Sc6": {"Vzz_1e21_V_per_m2": -2.13, "asymmetry": 0.92, "isotope": "45Sc", "quadrupole_coupling_size_MHz": 11.4, "highest_NQR_line_MHz": 2.21}, "Co": {"Vzz_1e21_V_per_m2": -2.39, "asymmetry": 0.43, "isotope": "59Co", "quadrupole_coupling_size_MHz": 24.2, "highest_NQR_line_MHz": 5.09}, "Al1": {"Vzz_1e21_V_per_m2": -1.28, "asymmetry": 0.99, "isotope": "27Al", "quadrupole_coupling_size_MHz": 4.53, "highest_NQR_line_MHz": 1.2}, "Al2": {"Vzz_1e21_V_per_m2": -1.83, "asymmetry": 0.17, "Vzz_axis": "along b", "isotope": "27Al", "quadrupole_coupling_size_MHz": 6.49, "highest_NQR_line_MHz": 1.94}, "Al3": {"Vzz_1e21_V_per_m2": -1.35, "asymmetry": 0.36, "Vzz_axis": "at 58° to its shortest bond (to Sc)", "isotope": "27Al", "quadrupole_coupling_size_MHz": 4.78, "highest_NQR_line_MHz": 1.4}}}, "ground_state": {"method": "r²SCAN", "program": "dft", "energy_above_hull_meV_per_atom": 51, "magnetic_order": "ferrimagnetic", "kind_of_order_is_decided_in_this_method": false}, "notes_on_the_results": {"notes": ["By Löwdin's projections, Al1's p orbital along the axis of Vzz holds 0.92 electrons, and the two across it 0.85 each on average; Al2's p orbital along the axis of Vzz holds 1.03 electrons, and the two across it 0.90 each on average; Al3's p orbital along the axis of Vzz holds 1.01 electrons, and the two across it 0.83 each on average. These counts move charge from anions to cations, so they compare only between sites with like neighbours, and to about 0.03 electron. In our tests an imbalance of under 0.2 electron followed the gradient poorly.", "At Sc1, Sc2, Sc3, Sc4, Sc5, Sc6 and Co, a coarser mesh of k-points may change the gradient by up to a quarter, or by 0.04 × 10²¹ V/m² where it is small.", "Where the asymmetry is near 1, Vzz's sign and axis say little.", "The remaining notes are on the crystal's structure and ground state.", "The magnetic order is undecided, since the lowest states are too close to rank with confidence."]}, "run_times": {"this_property": ["r²SCAN single point with electric field gradients, 2 runs (20 atoms, spin-polarised): 97 s (240 k-points) and 1.8 min (480 k-points) on 16 vCPUs (AMD EPYC).", "r²SCAN single point (20 atoms, 288 k-points, spin-polarised): 2.6 min on 16 vCPUs (AMD EPYC).", "Together these used 96 vCPU-minutes."]}}